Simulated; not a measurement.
{"formula": "Ta5Ga2Ge", "space_group": "I4/mcm", "property": "relaxed structure and formation energy", "method": {"name": "r²SCAN", "program": "our DFT code", "known_error": "On alloys and other crystals with few anions or none in our tests, it missed measured formation enthalpies by 0.05 eV per atom and volumes by 1.5% on average. Its competing phases and elements may have used any of our builds. Put on one zero, their energies agreed within 0.13 meV per atom in nine of ten, but about one magnetic run in fifty ended in another state."}, "notes": ["A learned potential took the relaxation's first steps, and DFT finished it. No distortion of lower symmetry was looked for, except any that an order of spins or orbitals brings, so the crystal may be unstable against one.", "The values with spin–orbit coupling rest on a further run, with no atom moved. All the others leave it out. In our tests on six compounds, our DFT code and VASP differed by 0.01 eV per atom on average in the coupling's effect on the formation energy.", "The hull is built from a list of measured and predicted phases of these elements, in the same method. Most of those were relaxed by a learned potential and then loosely by DFT, which in a few left the potential's cell as it was.", "In our tests the cohesive energies of 22 transition metals missed by 0.4 eV per atom on average, and a compound carries its elements' errors in proportion.", "The states at the Fermi level are averaged over about 0.1 eV.", "A label such as Ta1 counts that element's sites, in the structure's order.", "The formation energy is relative to bcc Ta, α-Ga and diamond Ge.", "Our list of phases has no other structure of this formula, so none was compared."], "values": {"formation_energy_eV_per_atom": -0.384, "energy_above_hull_meV_per_atom": 0, "cohesive_energy_eV_per_atom": 6.55, "band_gap_eV": 0.0, "states_at_fermi_level_per_eV_per_atom": 0.41, "unenhanced_sommerfeld_coefficient_mJ_per_K2_per_mol_of_atoms": 0.97, "density_g_per_cm3": 14.01, "volume_Å3_per_atom": 16.55, "magnetic_order": "none", "formation_energy_with_spin_orbit_eV_per_atom": -0.394, "band_gap_with_spin_orbit_eV": 0.0, "states_at_fermi_level_with_spin_orbit_per_eV_per_atom": 0.44, "dimensions_of_bonding": 3, "is_polar": false, "nearest_neighbours_Å": {"Ga–Ga": 2.49, "Ta–Ga": 2.6, "Ta–Ge": 2.74}, "neighbours": {"Ta1": "4 Ga at 2.60 Å, 2 Ge at 2.99 Å and 8 Ta at 3.09 Å", "Ta2": "3 Ga (1 at 2.66 and 2 at 2.70 Å), 2 Ge at 2.74 Å and 10 Ta at 2.82 to 3.52 Å", "Ga": "1 Ga at 2.49 Å and 8 Ta (2 at 2.60, 2 at 2.66 and 4 at 2.70 Å)", "Ge": "10 Ta (8 at 2.74 and 2 at 2.99 Å)"}, "shortest_distances_of_other_pairs_Å": {"Ga–Ge": 3.96}, "lowest_mixture_of_other_formulas": [{"formula": "Ta3Ga2", "space_group": "P4/mbm", "share_of_atoms": 0.5, "formation_energy_eV_per_atom": -0.364, "structure_is_from": "the Materials Project"}, {"formula": "Ta5GaGe2", "space_group": "I4/mcm", "share_of_atoms": 0.4, "formation_energy_eV_per_atom": -0.42, "structure_is_by_analogy": true}, {"formula": "Ta3Ge", "space_group": "P4_2/n", "share_of_atoms": 0.1, "formation_energy_eV_per_atom": -0.329, "structure_is_from": "the Materials Project"}], "energy_above_that_mixture_meV_per_atom": -1}, "structure": {"cell": {"a": 6.651, "c": 11.972}, "sites": [["Ta", "4c", 0, 0, 0], ["Ta", "16l", 0.1637, 0.6637, 0.1535], ["Ga", "8h", 0.3675, 0.8675, 0], ["Ge", "4a", 0, 0, 0.25]], "relaxed_in": "r²SCAN", "before_relaxation": {"source": "a guess, made by putting other elements into another crystal's structure, and relaxing or resizing it with learned potentials", "space_group": "I4/mcm", "cell": {"a": 6.668, "c": 11.882}, "sites": [["Ta", "4c", 0, 0, 0], ["Ta", "16l", 0.1637, 0.6637, 0.1535], ["Ga", "8h", 0.3676, 0.8676, 0], ["Ge", "4a", 0, 0, 0.25]]}}, "notes_on_the_results": {"notes": ["The relaxed crystal is itself among the listed phases, one built by analogy with a form of Nb₅Ga₂Ge.", "No lower state came from starting with parallel spins."]}, "run_times": {"relaxation_and_ground_state": ["The learned potential PET-MAD, first guess at the structure, which DFT may not use (16 atoms): 15 s on 4 vCPUs (Intel Xeon).", "Our DFT code, r²SCAN single point, 4 runs (16 atoms): from 14 s (147 k-points, light settings) to 21 s (147 k-points, spin-polarised, light settings) on 4 vCPUs (AMD EPYC), summing to 72 s.", "Our DFT code, r²SCAN single point (16 atoms, 432 k-points): 8 s on 16 vCPUs (AMD EPYC).", "Our DFT code, r²SCAN relaxation (16 atoms, 144 k-points, 5 steps): 11 s on 16 vCPUs (AMD EPYC).", "Our DFT code, r²SCAN single point with band energies (16 atoms, 200 k-points, bands at 90 k-points): 17 s on 16 vCPUs (AMD EPYC).", "Our DFT code, r²SCAN single point with density of states (16 atoms, 75 k-points, 600-point k-mesh for the density of states): 9 s on 16 vCPUs (AMD EPYC).", "Our DFT code, r²SCAN+SOC single point with density of states (16 atoms, 75 k-points, 600-point k-mesh for the density of states): 28 s on 16 vCPUs (AMD EPYC).", "Together these used 25 vCPU-minutes."]}}